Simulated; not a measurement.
{"material": "W(110) on B-ended MgB₂(0001) (aluminium diboride structure)", "family": "metal films on ceramics with which they would react", "design": {"metal": "W(110)", "substrate": "MgB2(0001):B"}, "interface": "W(110) on B-ended MgB₂(0001) (aluminium diboride structure)", "metal_structure": "bcc", "model": "A clean film on a clean face, at 0 K. It is strained to a common cell with at least six of its atoms to a layer, and never to a smaller one or a multiple of that, even where the two lattices match, so it usually meets the face at many different sites. The work of adhesion is the work to part them, or twice the metal's surface energy if that is less. The contact angle follows from it by the Young–Dupré equation.", "method": "r²SCAN+rVV10 with PAW at 450 eV, in the DFT code. The learned potential PET-MAD searched for the face's reconstruction and the film's placing, and DFT relaxed the lowest that it found, with the ceramic's lower half held and the film's outer layers rigid. There is no dipole correction. Each material's crystal and surface energy, and an insulator's band edges, were calculated once beforehand, and aren't among this design's timed runs.", "check_against_measurements": {"summary": "This method failed its check. On 45 pairs that would react, changes in the work of adhesion were 1.3 J/m² from those of liquid drops, mostly read at second hand, where 0.45 was allowed and predicting none gives 0.94. Under half of the large changes had the right sign. The drops' works were divided by 0.78, for temperature. A real drop lies on the products of its reaction, while this film lies on the unreacted crystal. The angle was not scored, and the height and any barrier are unchecked.", "properties": {}}, "warnings": ["This face's ending names its highest atoms, or an ionic crystal's highest cation, which needn't make up its whole outer plane."], "work_of_adhesion_J_per_m2": 6.2, "work_to_part_J_per_m2": 6.2, "work_to_part_before_sides_relax_J_per_m2": 6.78, "work_to_part_by_PET_MAD_J_per_m2": 6.01, "given_back_as_sides_relax_J_per_m2": {"film": 0.11, "ceramic": 0.46}, "contact_angle_degrees": 54, "metal_surface_energy_J_per_m2": 3.91, "ceramic_surface_energy_mean_of_both_faces_J_per_m2": 2.31, "first_layer_above_highest_ceramic_atom_angstrom": 1.75, "first_layer_to_nearest_ceramic_atom": {"W–Mg": {"least_angstrom": 3.84, "mean_angstrom": 3.92, "film_atoms": 6, "film_atoms_near_the_least": 6, "near_means_within_angstrom": 0.35}, "W–B": {"least_angstrom": 2.16, "mean_angstrom": 2.21, "film_atoms": 6, "film_atoms_near_the_least": 6, "near_means_within_angstrom": 0.35}}, "in_the_top_angstrom_of_a_cell_of_the_bare_face": "2 B", "area_angstrom2": 40.7, "film_principal_strains": [-0.0096, -0.0296], "angle_as_laid_between_film_shortest_in_plane_bond_and_face_shortest_repeat_degrees": 19.1, "k_mesh": [5, 3, 1], "crystals": ["MgB₂ is indexed in P6/mmm, with a = 3.067 Å, c = 3.504 Å, as DFT relaxed it. It started from the Crystallography Open Database's entry 1000026, which PET-MAD relaxed first."], "structure_relaxed_by_PET_MAD": {"cell_angstrom": [[-4.601, 2.657, 0.0], [-1.534, -7.97, 0.0], [0.0, 0.0, 28.38]], "elements": ["Mg", "Mg", "Mg", "Mg", "Mg", "B", "B", "B", "B", "B", "B", "B", "B", "B", "B", "Mg", "Mg", "Mg", "Mg", "Mg", "B", "B", "B", "B", "B", "B", "B", "B", "B", "B", "Mg", "Mg", "Mg", "Mg", "Mg", "B", "B", "B", "B", "B", "B", "B", "B", "B", "B", "W", "W", "W", "W", "W", "W", "W", "W", "W", "W", "W", "W", "W", "W", "W", "W", "W", "W", "W", "W", "W", "W", "W", "W"], "positions_angstrom": [[-3.067, -5.312, 5.5], [-1.533, -2.655, 5.5], [-4.601, -2.655, 5.5], [-6.134, -5.312, 5.5], [-3.067, 0.001, 5.5], [-1.536, -6.196, 7.184], [-4.603, -0.883, 7.184], [-3.069, -3.54, 7.184], [-4.603, -6.196, 7.184], [-1.536, -0.883, 7.184], [-4.599, -4.428, 7.185], [-3.065, -1.772, 7.185], [-1.531, -4.428, 7.185], [-3.065, -7.085, 7.185], [-4.599, 0.885, 7.185], [-3.068, -5.313, 8.928], [-1.534, -2.656, 8.928], [-4.601, -2.656, 8.928], [0.0, 0.0, 8.928], [-3.068, -0.0, 8.928], [-1.538, -6.208, 10.64], [-4.598, -0.883, 10.631], [-3.064, -3.548, 10.62], [-3.069, 1.768, 10.659], [-1.534, -0.884, 10.657], [-4.605, -4.436, 10.63], [-3.062, -1.768, 10.641], [-1.537, -4.428, 10.619], [-1.533, 0.877, 10.655], [-4.6, 0.881, 10.66], [-3.094, -5.298, 12.336], [-1.508, -2.682, 12.339], [-4.603, -2.662, 12.285], [-6.144, -5.355, 12.379], [-3.06, 0.033, 12.385], [-1.534, -6.174, 13.847], [-4.548, -0.976, 14.075], [-3.058, -3.511, 14.1], [-4.642, -6.119, 14.286], [-1.633, -0.936, 14.304], [-4.658, -4.357, 14.069], [-3.071, -1.815, 13.846], [-1.551, -4.48, 14.106], [-2.968, -7.056, 14.306], [-4.565, 0.79, 14.283], [-5.503, -0.668, 16.06], [-4.977, 2.018, 16.17], [-5.978, -3.355, 16.0], [-7.822, 0.687, 15.998], [-7.286, 3.282, 16.171], [-8.294, -2.0, 16.056], [-6.9, -1.337, 18.362], [-6.389, 1.312, 18.373], [-5.876, 3.983, 18.372], [-4.6, -2.666, 18.368], [-4.095, -0.022, 18.392], [-3.568, 2.661, 18.39], [-5.496, -0.673, 20.645], [-4.985, 1.984, 20.645], [-6.007, -3.329, 20.645], [-7.796, 0.655, 20.645], [-7.285, 3.312, 20.645], [-8.308, -2.001, 20.645], [-6.902, -1.337, 22.88], [-6.391, 1.32, 22.88], [-5.879, 3.976, 22.88], [-4.601, -2.665, 22.88], [-4.09, -0.009, 22.88], [-3.579, 2.648, 22.88]]}, "structure_relaxed_by_DFT": {"cell_angstrom": [[-4.601, 2.657, 0.0], [-1.534, -7.97, 0.0], [0.0, 0.0, 28.38]], "elements": ["Mg", "Mg", "Mg", "Mg", "Mg", "B", "B", "B", "B", "B", "B", "B", "B", "B", "B", "Mg", "Mg", "Mg", "Mg", "Mg", "B", "B", "B", "B", "B", "B", "B", "B", "B", "B", "Mg", "Mg", "Mg", "Mg", "Mg", "B", "B", "B", "B", "B", "B", "B", "B", "B", "B", "W", "W", "W", "W", "W", "W", "W", "W", "W", "W", "W", "W", "W", "W", "W", "W", "W", "W", "W", "W", "W", "W", "W", "W"], "positions_angstrom": [[-3.067, -5.312, 5.5], [-1.533, -2.655, 5.5], [-4.601, -2.655, 5.5], [-6.134, -5.312, 5.5], [-3.067, 0.001, 5.5], [-1.536, -6.196, 7.184], [-4.603, -0.883, 7.184], [-3.069, -3.54, 7.184], [-4.603, -6.196, 7.184], [-1.536, -0.883, 7.184], [-4.599, -4.428, 7.185], [-3.065, -1.772, 7.185], [-1.531, -4.428, 7.185], [-3.065, -7.085, 7.185], [-4.599, 0.885, 7.185], [-3.068, -5.313, 8.928], [-1.534, -2.656, 8.928], [-4.601, -2.656, 8.928], [0.0, 0.0, 8.928], [-3.068, 0.0, 8.928], [-1.54, -6.208, 10.652], [-4.603, -0.885, 10.659], [-3.064, -3.548, 10.645], [-3.066, 1.769, 10.701], [-1.537, -0.889, 10.683], [-4.598, -4.427, 10.658], [-3.06, -1.76, 10.652], [-1.536, -4.42, 10.646], [-1.529, 0.891, 10.684], [-4.602, 0.889, 10.702], [-3.076, -5.288, 12.389], [-1.525, -2.683, 12.388], [-4.6, -2.658, 12.331], [-6.131, -5.331, 12.422], [-3.069, 0.016, 12.424], [-1.539, -6.17, 13.933], [-4.547, -0.973, 14.134], [-3.051, -3.512, 14.174], [-4.647, -6.111, 14.369], [-1.64, -0.928, 14.39], [-4.656, -4.349, 14.136], [-3.063, -1.808, 13.934], [-1.547, -4.466, 14.17], [-2.963, -7.05, 14.391], [-4.558, 0.789, 14.366], [-5.512, -0.675, 16.119], [-4.979, 2.023, 16.23], [-5.976, -3.342, 16.08], [-7.832, 0.674, 16.079], [-7.296, 3.278, 16.23], [-8.3, -1.995, 16.122], [-6.905, -1.336, 18.394], [-6.398, 1.318, 18.415], [-5.877, 3.98, 18.416], [-4.604, -2.664, 18.423], [-4.105, -0.011, 18.429], [-3.57, 2.652, 18.43], [-5.499, -0.672, 20.69], [-4.987, 1.984, 20.69], [-6.01, -3.329, 20.69], [-7.799, 0.656, 20.69], [-7.288, 3.313, 20.69], [-8.31, -2.0, 20.69], [-6.905, -1.336, 22.925], [-6.393, 1.32, 22.925], [-5.882, 3.977, 22.925], [-4.604, -2.664, 22.925], [-4.093, -0.008, 22.925], [-3.581, 2.649, 22.925]]}, "notes_on_the_results": {"warnings": ["The ceramic's top, from which the height is taken, is at its highest B, and 0.25 Å above the bare face's. Of the atoms in its outer 1 Å, 4 of 10 B have risen by 0.23 to 0.25 Å and 2 of 10 B have sunk by 0.21 Å. The rest have kept their heights within 0.1 Å.", "The ceramic itself would cleave for less than the work of adhesion, at 4.62 J/m².", "By PET-MAD's energies of known phases, these two would react, by 0.20 eV an atom. This is their contact before any new phase has grown."]}, "run_times": ["search of a film's placings with PET-MAD (69 atoms): 61 s on 16 vCPUs (AMD EPYC).", "r²SCAN+rVV10 relaxation of a slab, 5 runs (24 to 69 atoms): 26 to 233 s each on 16 vCPUs (AMD EPYC, Intel Xeon)."]}